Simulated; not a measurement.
{"formula": "BaCo(SO4)2", "space_group": "P-1", "property": "Raman spectrum", "method": {"name": "harmonic modes at Γ, from force constants by displacements in r²SCAN+U, and Raman tensors by perturbation theory in PBEsol, with Placzek's formula for a powder's areas at 532 nm and 300 K, off resonance", "program": "The DFT code, with our own scripts for the modes, their symmetries and their areas", "known_error": "In our tests on 11 magnets with a gap, ten of them with a U, half of 62 measured Raman lines were met within 1.2%, and nine in ten within 3.8%."}, "notes": ["Strongest means of largest area. Widths aren't calculated, and a narrow line may stand taller.", "At third order the DFT code takes a magnet only in a GGA without a U, whose gap is usually far too narrow, and the response may then be several times too large. So the lines' areas, the permittivity and any longitudinal frequency are unsettled, and nothing that rests on them counts as a value.", "Only a few kinds of bond are examined in naming a mode's motion, so it may also stretch others.", "Scattering by magnons is left out.", "The remaining notes are on the crystal's structure and ground state.", "The crystal's structure is within 0.1 Å of space group C2/m.", "In our tests on oxides, the gap in r²SCAN with a U missed measured ones by 0.5 eV on average, and was about as often too wide as too narrow.", "r²SCAN+U can choose the wrong magnetic order, or give one to a crystal that really has none.", "With a U, an order of the d orbitals can distort a crystal far more than it really does."], "caution": "Some of these results are doubtful; see the notes after them.", "structure": {"cell": {"a": 4.86, "b": 4.881, "c": 7.813, "alpha": 85.57, "beta": 85.09, "gamma": 65.11}, "sites": [["Ba", "1a", 0, 0, 0], ["Co", "1b", 0, 0, 0.5], ["S", "2i", 0.3742, 0.3754, 0.2905], ["O", "2i", 0.2396, 0.7107, 0.301], ["O", "2i", 0.2464, 0.2435, 0.4308], ["O", "2i", 0.2909, 0.7442, 0.6984], ["O", "2i", 0.3183, 0.3111, 0.1167]], "relaxed_in": "r²SCAN+U (U = 2.3 eV on Co)", "starting_structure": "a calculated one, made by putting other elements into a structure from the Materials Project or the Crystallography Open Database and relaxing it with the learned potential PET-OMat"}, "values": {"lines_allowed_by_symmetry": 15, "strongest_line_cm-1": null, "strongest_line_percent_of_area": null, "strongest_line_efficiency_1e-9_per_cm_per_sr": null, "total_efficiency_1e-9_per_cm_per_sr": null, "lines": [{"frequency_cm-1": 100, "symmetry": "Ag", "area_percent_of_strongest": null, "kinetic_energy_and_motion": "O 99%; turns SO₄ groups"}, {"frequency_cm-1": 139, "symmetry": "Ag", "area_percent_of_strongest": null, "kinetic_energy_and_motion": "O 76%, S 24%; shifts SO₄ groups"}, {"frequency_cm-1": 140, "symmetry": "Ag", "area_percent_of_strongest": null, "kinetic_energy_and_motion": "O 71%, S 29%; shifts SO₄ groups"}, {"frequency_cm-1": 149, "symmetry": "Ag", "area_percent_of_strongest": null, "kinetic_energy_and_motion": "O 74%, S 26%; shifts SO₄ groups"}, {"frequency_cm-1": 221, "symmetry": "Ag", "area_percent_of_strongest": null, "kinetic_energy_and_motion": "O 97%; turns SO₄ groups"}, {"frequency_cm-1": 285, "symmetry": "Ag", "area_percent_of_strongest": null, "kinetic_energy_and_motion": "O 83%, S 17%; turns SO₄ groups"}, {"frequency_cm-1": 435, "symmetry": "Ag", "area_percent_of_strongest": null, "kinetic_energy_and_motion": "O 100%; bends SO₄ groups"}, {"frequency_cm-1": 481, "symmetry": "Ag", "area_percent_of_strongest": null, "kinetic_energy_and_motion": "O 100%; bends SO₄ groups"}, {"frequency_cm-1": 588, "symmetry": "Ag", "area_percent_of_strongest": null, "kinetic_energy_and_motion": "O 75%, S 25%; bends SO₄ groups"}, {"frequency_cm-1": 598, "symmetry": "Ag", "area_percent_of_strongest": null, "kinetic_energy_and_motion": "O 73%, S 27%; bends SO₄ groups"}, {"frequency_cm-1": 667, "symmetry": "Ag", "area_percent_of_strongest": null, "kinetic_energy_and_motion": "O 83%, S 17%; bends SO₄ groups"}, {"frequency_cm-1": 999, "symmetry": "Ag", "area_percent_of_strongest": null, "kinetic_energy_and_motion": "O 96%; stretches S–O symmetrically"}, {"frequency_cm-1": 1043, "symmetry": "Ag", "area_percent_of_strongest": null, "kinetic_energy_and_motion": "O 57%, S 43%; stretches S–O antisymmetrically"}, {"frequency_cm-1": 1085, "symmetry": "Ag", "area_percent_of_strongest": null, "kinetic_energy_and_motion": "O 57%, S 43%; stretches S–O antisymmetrically"}, {"frequency_cm-1": 1220, "symmetry": "Ag", "area_percent_of_strongest": null, "kinetic_energy_and_motion": "O 57%, S 43%; stretches S–O antisymmetrically"}], "optical_modes_by_where_symmetry_allows_them": {"Raman": "15Ag", "infrared": "18Au"}, "mean_electronic_permittivity_in_PBEsol": null}, "ground_state": {"method": "r²SCAN+U", "program": "dft", "energy_above_hull_meV_per_atom": 19, "magnetic_order": "antiferromagnetic"}, "notes_on_the_results": {"notes": ["Those differ slightly, which adds to the error of any difference between the runs, and can by itself fail a check.", "By the unsettled areas, the line of largest area, at 140 cm⁻¹ and of symmetry Ag, has an efficiency of 1597 × 10⁻⁹ per cm and steradian, and 32% of the area of all the lines. Together, they have 5037 × 10⁻⁹ per cm and steradian.", "In the vibration at 140 cm⁻¹, with the largest move of an atom taken as 0.1 Å, the first-order changes of length include −0.05 to +0.06 Å for Co–O (2.03 to 2.13 Å long, and changing most at 2.03) and −0.08 to +0.08 Å for Ba–O (2.73 to 3.15 Å long, and changing most at 2.82).", "For the three strongest lines by the unsettled areas, the sites with at least 15% of the kinetic energy are: S (29%), O4 (25%), O3 (20%) and O1 (17%) in the Ag line at 140 cm⁻¹; S (43%), O3 (26%) and O1 (25%) in the Ag line at 1043 cm⁻¹; O2 (45%) and S (43%) in the Ag line at 1220 cm⁻¹. An element's sites are numbered in the structure's order.", "With a least direct gap of only 0.42 eV in PBEsol, the Raman strengths are rough, and in our test a gap of 1.2 eV gave ZnO the wrong strongest line. They grow fast as a gap narrows, so any error in the gap shows in them, and a laser of 2.33 eV that is near the real gap, or above it, gives other strengths, by resonance.", "A separate calculation of its harmonic spectrum, by frozen waves, found no imaginary mode at its own wavevectors.", "The remaining notes are on the crystal's structure and ground state.", "The crystal's relaxation began in space group C2/m with 12 atoms in the primitive cell, and didn't keep that symmetry."]}, "run_times": {"this_property": ["r²SCAN+U finite-difference Γ-point phonons with their ground state (24 atoms, 45 k-points, spin-polarised): 8.7 min on one H100 GPU.", "PBEsol single point (24 atoms, 45 k-points, spin-polarised): 12 s on 16 vCPUs (Intel Xeon).", "PBEsol DFPT Raman tensors and χ⁽²⁾ with their ground state (24 atoms, 45 k-points, 96-point k-mesh for the field's response in a reduced basis, spin-polarised): 64 min on 16 vCPUs (Intel Xeon).", "PBEsol single point, 2 runs (24 atoms, spin-polarised): 34 s (45 k-points) and 1.8 min (128 k-points) on 16 vCPUs (Intel Xeon).", "PBEsol single point with band energies, 2 runs (24 atoms, 128 k-points, spin-polarised): 59 s (bands at 62 k-points) and 1.7 min (bands at 214 k-points) on 16 vCPUs (Intel Xeon).", "Together these used 18 vCPU-hours and 8.7 min of an H100."]}}